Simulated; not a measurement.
{"material": "amorphous Zn₀.₉Sr₀.₁O₁ on GaN", "family": "amorphous insulators on GaN and silicon carbide", "design": {"channel": "GaN", "host": "Zn", "guest": "Sr", "share": 0.1, "nitrogen": 0}, "what": "one periodic stack of amorphous Zn₀.₉Sr₀.₁O₁ and GaN(0001), with two interfaces", "formula": "Ga120Sr7Zn64H18N120O80", "method": "Quenched from the melt with the learned potential PET-MAD, and partly relaxed in r²SCAN with the channel's inner planes held. The barriers use this stack's line-up, HSE06 edges for the channel, and dielectric-dependent PBE0 edges for the vibrating glass. The channel is two mirrored halves, whose backs are capped with hydrogen and face each other across a gap.", "check_against_measurements": {"summary": "Barriers for holes were compared with 18 photoemission values from three groups, mostly of simple oxides on GaN. A change of insulator within one group's values was 0.63 eV off, against 1.03 eV for predicting no change, but among the metal oxides alone it was hardly better than predicting no change. Barriers for electrons failed the same check (1.6 eV off, no better than no change), and oxynitrides, the interface's own dipole and the other properties are unchecked.", "properties": {"barrier for holes": {"bar": "missed, with an error in a change of 0.63 eV, where 0.5 was allowed and predicting no change gives 1.03", "least_change_taken_as_resolved": "0.65 eV"}}, "failed": {"barrier for electrons": "an error in a change of 1.63 eV, against a bar of 0.50 and 1.60 for predicting no change"}}, "known_limit": "Against 12 measured cases on GaN and SiC, ten of this method's conduction edges were within about 0.8 eV, as often high as low. MgO's was about 3 eV too low, and that of an oxide of Al and Ti 1.5 eV too high. So a change in the barrier for electrons between insulators was no better than predicting none.", "caveats": ["By our own rule, a cell is partly crystallised if its cations' strongest Bragg peak is over half a perfect crystal's. Glassy ones have 0.15 to 0.4 of it, and some lie between.", "The hybrid's gaps of these glasses can miss those of real films by about 2 eV either way. Silica's is 9.9 eV against a measured 8.9 (Afanas'ev and Stesmans, 2000), and MgO's barriers on GaN are 2.3 eV for holes and 0.1 for electrons, against a measured 1.2 and 2.8 (Supardan and colleagues, 2019)."], "against_photoemission": "This very pair wasn't compared. In the check's ZnO on GaN, the barrier for holes is 0.71 eV below one group's measured value. This design may miss by another amount.", "quench_ps": 14.1, "partly_crystallised": false, "strongest_bragg_peak_of_the_cations": 0.284, "barriers_ev": {"electrons": -0.137, "holes": 0.201}, "r2scan_gap_at_one_k_point_ev": 1.378, "largest_force_left_ev_angstrom": 0.9, "structure_from_learned_potential": {"lattice_angstrom": [[9.567, 5.524, 0.0], [-9.567, 5.524, 0.0], [0.0, 0.0, 49.333]], "sites_fractional": [["Ga", 0.9953, 0.4972, 0.5685], ["Ga", 0.1624, 0.8338, 0.5668], ["Ga", 0.9965, 0.0003, 0.5701], ["Ga", 0.1653, 0.3346, 0.5702], ["Ga", 0.3281, 0.6662, 0.5646], ["Ga", 0.3297, 0.1674, 0.5683], ["Ga", 0.496, 0.4998, 0.5681], ["Ga", 0.6639, 0.8346, 0.5685], ["Ga", 0.4967, 0.9983, 0.5688], ["Ga", 0.6636, 0.3324, 0.5689], ["Ga", 0.8326, 0.667, 0.5688], ["Ga", 0.8311, 0.166, 0.5703], ["N", 0.1587, 0.6647, 0.5545], ["N", 0.3325, 0.0015, 0.5557], ["N", 0.1629, 0.1674, 0.5564], ["N", 0.3294, 0.4972, 0.5551], ["N", 0.4987, 0.8346, 0.555], ["N", 0.4979, 0.3335, 0.5559], ["N", 0.6646, 0.667, 0.5563], ["N", 0.8309, 0.0009, 0.5564], ["N", 0.6649, 0.1656, 0.5566], ["N", 0.8298, 0.4989, 0.5559], ["N", 0.9955, 0.835, 0.5556], ["N", 0.9978, 0.3312, 0.5566], ["Ga", 0.1648, 0.6661, 0.5153], ["Ga", 0.3338, 0.0005, 0.5159], ["Ga", 0.1658, 0.1667, 0.5165], ["Ga", 0.3326, 0.4984, 0.5156], ["Ga", 0.5008, 0.8344, 0.5156], ["Ga", 0.5, 0.3333, 0.5161], ["Ga", 0.6666, 0.6669, 0.5163], ["Ga", 0.8335, 0.0005, 0.5165], ["Ga", 0.6669, 0.1666, 0.5165], ["Ga", 0.833, 0.4999, 0.5162], ["Ga", 0.999, 0.8339, 0.516], ["Ga", 0.9999, 0.3327, 0.5165], ["N", 0.0, 0.5, 0.5031], ["N", 0.1667, 0.8333, 0.5031], ["N", 0.0, 0.0, 0.5031], ["N", 0.1667, 0.3333, 0.5031], ["N", 0.3333, 0.6667, 0.5031], ["N", 0.3333, 0.1667, 0.5031], ["N", 0.5, 0.5, 0.5031], ["N", 0.6667, 0.8333, 0.5031], ["N", 0.5, 0.0, 0.5031], ["N", 0.6667, 0.3333, 0.5031], ["N", 0.8333, 0.6667, 0.5031], ["N", 0.8333, 0.1667, 0.5031], ["Ga", 0.0, 0.5, 0.4634], ["Ga", 0.1667, 0.8333, 0.4634], ["Ga", 0.0, 0.0, 0.4634], ["Ga", 0.1667, 0.3333, 0.4634], ["Ga", 0.3333, 0.6667, 0.4634], ["Ga", 0.3333, 0.1667, 0.4634], ["Ga", 0.5, 0.5, 0.4634], ["Ga", 0.6667, 0.8333, 0.4634], ["Ga", 0.5, 0.0, 0.4634], ["Ga", 0.6667, 0.3333, 0.4634], ["Ga", 0.8333, 0.6667, 0.4634], ["Ga", 0.8333, 0.1667, 0.4634], ["N", 0.1667, 0.6667, 0.4505], ["N", 0.3333, 1.0, 0.4505], ["N", 0.1667, 0.1667, 0.4505], ["N", 0.3333, 0.5, 0.4505], ["N", 0.5, 0.8333, 0.4505], ["N", 0.5, 0.3333, 0.4505], ["N", 0.6667, 0.6667, 0.4505], ["N", 0.8333, 1.0, 0.4505], ["N", 0.6667, 0.1667, 0.4505], ["N", 0.8333, 0.5, 0.4505], ["N", 0.0, 0.8333, 0.4505], ["N", 1.0, 0.3333, 0.4505], ["Ga", 0.1667, 0.6667, 0.4108], ["Ga", 0.3333, 1.0, 0.4108], ["Ga", 0.1667, 0.1667, 0.4108], ["Ga", 0.3333, 0.5, 0.4108], ["Ga", 0.5, 0.8333, 0.4108], ["Ga", 0.5, 0.3333, 0.4108], ["Ga", 0.6667, 0.6667, 0.4108], ["Ga", 0.8333, 1.0, 0.4108], ["Ga", 0.6667, 0.1667, 0.4108], ["Ga", 0.8333, 0.5, 0.4108], ["Ga", 0.0, 0.8333, 0.4108], ["Ga", 1.0, 0.3333, 0.4108], ["N", 0.0, 0.5, 0.3978], ["N", 0.1667, 0.8333, 0.3978], ["N", 0.0, 0.0, 0.3978], ["N", 0.1667, 0.3333, 0.3978], ["N", 0.3333, 0.6667, 0.3978], ["N", 0.3333, 0.1667, 0.3978], ["N", 0.5, 0.5, 0.3978], ["N", 0.6667, 0.8333, 0.3978], ["N", 0.5, 0.0, 0.3978], ["N", 0.6667, 0.3333, 0.3978], ["N", 0.8333, 0.6667, 0.3978], ["N", 0.8333, 0.1667, 0.3978], ["Ga", 0.0, 0.5, 0.3582], ["Ga", 0.1667, 0.8333, 0.3582], ["Ga", 0.0, 0.0, 0.3582], ["Ga", 0.1667, 0.3333, 0.3582], ["Ga", 0.3333, 0.6667, 0.3582], ["Ga", 0.3333, 0.1667, 0.3582], ["Ga", 0.5, 0.5, 0.3582], ["Ga", 0.6667, 0.8333, 0.3582], ["Ga", 0.5, 0.0, 0.3582], ["Ga", 0.6667, 0.3333, 0.3582], ["Ga", 0.8333, 0.6667, 0.3582], ["Ga", 0.8333, 0.1667, 0.3582], ["N", 0.1667, 0.6667, 0.3452], ["N", 0.3333, 1.0, 0.3452], ["N", 0.1667, 0.1667, 0.3452], ["N", 0.3333, 0.5, 0.3452], ["N", 0.5, 0.8333, 0.3452], ["N", 0.5, 0.3333, 0.3452], ["N", 0.6667, 0.6667, 0.3452], ["N", 0.8333, 1.0, 0.3452], ["N", 0.6667, 0.1667, 0.3452], ["N", 0.8333, 0.5, 0.3452], ["N", 0.0, 0.8333, 0.3452], ["N", 1.0, 0.3333, 0.3452], ["H", 0.3333, 1.0, 0.3245], ["H", 0.1667, 0.1667, 0.3245], ["H", 0.3333, 0.5, 0.3245], ["H", 0.5, 0.8333, 0.3245], ["H", 0.6667, 0.6667, 0.3245], ["H", 0.6667, 0.1667, 0.3245], ["H", 0.8333, 0.5, 0.3245], ["H", 0.0, 0.8333, 0.3245], ["H", 1.0, 0.3333, 0.3245], ["Ga", 0.0001, 0.502, 0.9992], ["Ga", 0.1684, 0.8326, 0.0018], ["Ga", 0.0014, 0.0031, 0.9981], ["Ga", 0.1681, 0.3333, 0.0006], ["Ga", 0.3301, 0.6633, 0.0009], ["Ga", 0.3346, 0.1715, 0.9993], ["Ga", 0.5044, 0.5004, 0.0007], ["Ga", 0.6645, 0.8313, 0.0004], ["Ga", 0.4986, 0.9999, 0.0011], ["Ga", 0.6661, 0.331, 0.9973], ["Ga", 0.8389, 0.6715, 0.9987], ["Ga", 0.8346, 0.1678, 0.002], ["N", 0.1655, 0.6648, 0.0137], ["N", 0.334, 0.0024, 0.0132], ["N", 0.1649, 0.1659, 0.0129], ["N", 0.3353, 0.4997, 0.0134], ["N", 0.4983, 0.8319, 0.0128], ["N", 0.5035, 0.3336, 0.0128], ["N", 0.6717, 0.6694, 0.0129], ["N", 0.8332, 0.9982, 0.0125], ["N", 0.666, 0.166, 0.013], ["N", 0.8323, 0.5008, 0.0115], ["N", 0.0023, 0.8377, 0.0125], ["N", 0.0014, 0.3361, 0.0131], ["Ga", 0.1662, 0.6659, 0.053], ["Ga", 0.3335, 0.0009, 0.0527], ["Ga", 0.1663, 0.1661, 0.0524], ["Ga", 0.3337, 0.4998, 0.0527], ["Ga", 0.4999, 0.8332, 0.0527], ["Ga", 0.5009, 0.333, 0.0522], ["Ga", 0.6678, 0.6669, 0.0525], ["Ga", 0.8339, 0.9995, 0.0524], ["Ga", 0.6664, 0.1673, 0.0526], ["Ga", 0.8328, 0.4999, 0.0517], ["Ga", 0.9997, 0.8341, 0.0523], ["Ga", 0.0008, 0.3344, 0.0527], ["N", 0.0, 0.5, 0.0656], ["N", 0.1667, 0.8333, 0.0656], ["N", 0.0, 0.0, 0.0656], ["N", 0.1667, 0.3333, 0.0656], ["N", 0.3333, 0.6667, 0.0656], ["N", 0.3333, 0.1667, 0.0656], ["N", 0.5, 0.5, 0.0656], ["N", 0.6667, 0.8333, 0.0656], ["N", 0.5, 0.0, 0.0656], ["N", 0.6667, 0.3333, 0.0656], ["N", 0.8333, 0.6667, 0.0656], ["N", 0.8333, 0.1667, 0.0656], ["Ga", 0.0, 0.5, 0.1053], ["Ga", 0.1667, 0.8333, 0.1053], ["Ga", 0.0, 0.0, 0.1053], ["Ga", 0.1667, 0.3333, 0.1053], ["Ga", 0.3333, 0.6667, 0.1053], ["Ga", 0.3333, 0.1667, 0.1053], ["Ga", 0.5, 0.5, 0.1053], ["Ga", 0.6667, 0.8333, 0.1053], ["Ga", 0.5, 0.0, 0.1053], ["Ga", 0.6667, 0.3333, 0.1053], ["Ga", 0.8333, 0.6667, 0.1053], ["Ga", 0.8333, 0.1667, 0.1053], ["N", 0.1667, 0.6667, 0.1183], ["N", 0.3333, 1.0, 0.1183], ["N", 0.1667, 0.1667, 0.1183], ["N", 0.3333, 0.5, 0.1183], ["N", 0.5, 0.8333, 0.1183], ["N", 0.5, 0.3333, 0.1183], ["N", 0.6667, 0.6667, 0.1183], ["N", 0.8333, 1.0, 0.1183], ["N", 0.6667, 0.1667, 0.1183], ["N", 0.8333, 0.5, 0.1183], ["N", 0.0, 0.8333, 0.1183], ["N", 1.0, 0.3333, 0.1183], ["Ga", 0.1667, 0.6667, 0.1579], ["Ga", 0.3333, 1.0, 0.1579], ["Ga", 0.1667, 0.1667, 0.1579], ["Ga", 0.3333, 0.5, 0.1579], ["Ga", 0.5, 0.8333, 0.1579], ["Ga", 0.5, 0.3333, 0.1579], ["Ga", 0.6667, 0.6667, 0.1579], ["Ga", 0.8333, 1.0, 0.1579], ["Ga", 0.6667, 0.1667, 0.1579], ["Ga", 0.8333, 0.5, 0.1579], ["Ga", 0.0, 0.8333, 0.1579], ["Ga", 1.0, 0.3333, 0.1579], ["N", 0.0, 0.5, 0.1709], ["N", 0.1667, 0.8333, 0.1709], ["N", 0.0, 0.0, 0.1709], ["N", 0.1667, 0.3333, 0.1709], ["N", 0.3333, 0.6667, 0.1709], ["N", 0.3333, 0.1667, 0.1709], ["N", 0.5, 0.5, 0.1709], ["N", 0.6667, 0.8333, 0.1709], ["N", 0.5, 0.0, 0.1709], ["N", 0.6667, 0.3333, 0.1709], ["N", 0.8333, 0.6667, 0.1709], ["N", 0.8333, 0.1667, 0.1709], ["Ga", 0.0, 0.5, 0.2106], ["Ga", 0.1667, 0.8333, 0.2106], ["Ga", 0.0, 0.0, 0.2106], ["Ga", 0.1667, 0.3333, 0.2106], ["Ga", 0.3333, 0.6667, 0.2106], ["Ga", 0.3333, 0.1667, 0.2106], ["Ga", 0.5, 0.5, 0.2106], ["Ga", 0.6667, 0.8333, 0.2106], ["Ga", 0.5, 0.0, 0.2106], ["Ga", 0.6667, 0.3333, 0.2106], ["Ga", 0.8333, 0.6667, 0.2106], ["Ga", 0.8333, 0.1667, 0.2106], ["N", 0.1667, 0.6667, 0.2236], ["N", 0.3333, 1.0, 0.2236], ["N", 0.1667, 0.1667, 0.2236], ["N", 0.3333, 0.5, 0.2236], ["N", 0.5, 0.8333, 0.2236], ["N", 0.5, 0.3333, 0.2236], ["N", 0.6667, 0.6667, 0.2236], ["N", 0.8333, 1.0, 0.2236], ["N", 0.6667, 0.1667, 0.2236], ["N", 0.8333, 0.5, 0.2236], ["N", 0.0, 0.8333, 0.2236], ["N", 1.0, 0.3333, 0.2236], ["H", 0.3333, 1.0, 0.2442], ["H", 0.1667, 0.1667, 0.2442], ["H", 0.3333, 0.5, 0.2442], ["H", 0.5, 0.8333, 0.2442], ["H", 0.6667, 0.6667, 0.2442], ["H", 0.6667, 0.1667, 0.2442], ["H", 0.8333, 0.5, 0.2442], ["H", 0.0, 0.8333, 0.2442], ["H", 1.0, 0.3333, 0.2442], ["O", 0.8923, 0.8069, 0.8749], ["O", 0.4897, 0.5, 0.6063], ["O", 0.9898, 0.0025, 0.9591], ["O", 0.3822, 0.7904, 0.9123], ["O", 0.5647, 0.7494, 0.8738], ["O", 0.5245, 0.7566, 0.7133], ["O", 0.17, 0.3432, 0.6091], ["O", 0.0076, 0.5055, 0.9613], ["Zn", 0.1667, 0.6726, 0.943], ["O", 0.4913, 0.9912, 0.6074], ["Zn", 0.5716, 0.5617, 0.799], ["Zn", 0.4571, 0.1259, 0.6797], ["O", 0.6149, 0.535, 0.8425], ["Zn", 0.8508, 0.1706, 0.894], ["Zn", 0.5939, 0.2477, 0.7984], ["Zn", 0.8196, 0.9968, 0.9469], ["O", 0.0891, 0.4206, 0.826], ["O", 0.988, 0.4882, 0.6066], ["Zn", 0.9557, 0.1488, 0.6864], ["Zn", 0.1648, 0.4631, 0.6847], ["Sr", 0.9004, 0.211, 0.7527], ["O", 0.6759, 0.3144, 0.9603], ["Zn", 0.6385, 0.9973, 0.6877], ["O", 0.2212, 0.27, 0.7937], ["Zn", 0.6672, 0.1486, 0.9476], ["O", 0.1069, 0.7017, 0.6524], ["Zn", 0.1576, 0.1627, 0.6256], ["O", 0.2306, 0.559, 0.8676], ["Zn", 0.0292, 0.1163, 0.7977], ["O", 0.721, 0.3126, 0.8303], ["O", 0.0005, 0.3332, 0.6656], ["Zn", 0.3233, 0.0007, 0.6212], ["Zn", 0.3362, 0.5233, 0.6233], ["Zn", 0.127, 0.9877, 0.6787], ["Zn", 0.7735, 0.513, 0.8293], ["Sr", 0.9712, 0.6721, 0.6944], ["O", 0.9024, 0.4866, 0.7371], ["O", 0.5132, 0.5159, 0.9639], ["Zn", 0.6228, 0.2019, 0.8631], ["Zn", 0.6947, 0.6717, 0.8753], ["O", 0.7479, 0.8402, 0.819], ["O", 0.4888, 0.3329, 0.661], ["O", 0.1724, 0.8258, 0.9643], ["Zn", 0.4653, 0.6411, 0.6809], ["O", 0.0751, 0.1946, 0.7191], ["O", 0.7909, 0.9823, 0.6649], ["Zn", 0.2158, 0.0742, 0.851], ["Zn", 0.0044, 0.3367, 0.9498], ["O", 0.4142, 0.2119, 0.7111], ["O", 0.6583, 0.328, 0.6069], ["Zn", 0.4686, 0.3374, 0.8506], ["O", 0.8538, 0.6949, 0.9606], ["O", 0.4359, 0.9288, 0.6931], ["Zn", 0.4842, 0.8177, 0.6226], ["Zn", 0.4935, 0.3336, 0.6231], ["Zn", 0.0267, 0.7438, 0.8748], ["O", 0.1707, 0.3389, 0.963], ["O", 0.5346, 0.1107, 0.771], ["Zn", 0.8304, 0.9949, 0.6268], ["O", 0.679, 0.4637, 0.7905], ["Zn", 0.9958, 0.3307, 0.627], ["Sr", 0.2844, 0.3429, 0.7412], ["O", 0.8018, 0.499, 0.662], ["O", 0.1469, 0.4395, 0.7604], ["O", 0.0511, 0.6388, 0.9068], ["Zn", 0.9029, 0.8767, 0.8405], ["O", 0.5586, 0.3138, 0.884], ["O", 0.628, 0.1472, 0.6627], ["Zn", 0.8224, 0.8254, 0.7806], ["O", 0.2656, 0.2611, 0.8622], ["O", 0.326, 0.1703, 0.6063], ["O", 0.3187, 0.6659, 0.6013], ["O", 0.2493, 0.7685, 0.7503], ["O", 0.3578, 0.459, 0.9118], ["Zn", 0.6669, 0.6677, 0.6206], ["O", 0.5335, 0.9103, 0.8257], ["Zn", 0.7312, 0.0146, 0.8249], ["Zn", 0.4291, 0.1293, 0.7432], ["Sr", 0.1947, 0.1942, 0.9266], ["O", 0.8306, 0.662, 0.6068], ["Zn", 0.2238, 0.4499, 0.7955], ["Sr", 0.7991, 0.3271, 0.6917], ["O", 0.327, 0.17, 0.9626], ["O", 0.6774, 0.597, 0.9119], ["O", 0.9557, 0.8429, 0.6617], ["Zn", 0.8278, 0.4929, 0.6251], ["Zn", 0.0894, 0.499, 0.8945], ["O", 0.0843, 0.9014, 0.7153], ["Zn", 0.1074, 0.5668, 0.742], ["O", 0.4104, 0.1611, 0.8262], ["Zn", 0.2055, 0.3832, 0.8507], ["O", 0.6361, 0.6942, 0.7682], ["O", 0.3227, 0.6578, 0.9627], ["O", 0.9626, 0.7491, 0.7762], ["O", 0.1949, 0.9691, 0.9194], ["Zn", 0.3446, 0.4993, 0.9499], ["O", 0.7866, 0.1492, 0.8592], ["O", 0.6164, 0.656, 0.6571], ["O", 0.7102, 0.0357, 0.9184], ["O", 0.7367, 0.6561, 0.7045], ["O", 0.1627, 0.8362, 0.604], ["Zn", 0.0092, 0.7995, 0.6293], ["Zn", 0.3877, 0.6293, 0.8931], ["Zn", 0.2841, 0.8111, 0.6691], ["O", 0.4913, 0.9942, 0.9624], ["O", 0.9932, 0.007, 0.6077], ["Zn", 0.6721, 0.67, 0.9468], ["Sr", 0.4399, 0.8337, 0.7813], ["Zn", 0.3808, 0.9411, 0.8391], ["Zn", 0.0729, 0.7954, 0.81], ["O", 0.289, 0.999, 0.6586], ["Zn", 0.3286, 0.0101, 0.95], ["O", 0.6539, 0.8294, 0.9615], ["Zn", 0.3089, 0.9206, 0.8967], ["Zn", 0.5079, 0.4255, 0.9041], ["Zn", 0.7809, 0.8076, 0.6765], ["O", 0.0772, 0.9845, 0.8204], ["Zn", 0.1483, 0.6161, 0.835], ["O", 0.0092, 0.3176, 0.9103], ["O", 0.8286, 0.1662, 0.6089], ["O", 0.9712, 0.6351, 0.8384], ["Zn", 0.573, 0.9175, 0.8888], ["Zn", 0.6402, 0.6972, 0.7307], ["Zn", 0.3576, 0.7728, 0.7184], ["O", 0.2444, 0.7874, 0.8142], ["O", 0.3735, 0.6786, 0.6506], ["O", 0.659, 0.8355, 0.6067], ["O", 0.4854, 0.0173, 0.8754], ["Zn", 0.8335, 0.551, 0.765], ["O", 0.1744, 0.6186, 0.7032], ["O", 0.9317, 0.0063, 0.7654], ["O", 0.8416, 0.1686, 0.9643], ["Zn", 0.286, 0.1358, 0.7964], ["O", 0.2405, 0.0633, 0.7606], ["Zn", 0.5347, 0.7339, 0.8344], ["Zn", 0.0523, 0.0284, 0.7358], ["Zn", 0.8893, 0.2953, 0.8289], ["Zn", 0.3214, 0.2836, 0.6817], ["Zn", 0.1629, 0.6594, 0.6202], ["Zn", 0.1398, 0.8594, 0.7514], ["Zn", 0.4841, 0.8262, 0.9463], ["Sr", 0.8173, 0.5009, 0.9304], ["O", 0.1424, 0.1611, 0.664], ["Zn", 0.658, 0.1619, 0.6254], ["O", 0.4134, 0.5877, 0.809], ["O", 0.2079, 0.9044, 0.8628], ["O", 0.3287, 0.4536, 0.6944], ["O", 0.7891, 0.1259, 0.7104], ["Zn", 0.6415, 0.5089, 0.6747], ["O", 0.8763, 0.1559, 0.8035], ["Zn", 0.032, 0.858, 0.9451]]}, "structure_after_r2scan": {"lattice_angstrom": [[9.567, 5.524, 0.0], [-9.567, 5.524, 0.0], [0.0, 0.0, 49.333]], "sites_fractional": [["Ga", 0.9962, 0.4954, 0.5691], ["Ga", 0.1635, 0.8311, 0.568], ["Ga", 0.9964, 0.9978, 0.5699], ["Ga", 0.1664, 0.3322, 0.5707], ["Ga", 0.3289, 0.6608, 0.5673], ["Ga", 0.33, 0.1639, 0.5687], ["Ga", 0.4955, 0.4972, 0.569], ["Ga", 0.6653, 0.8324, 0.5683], ["Ga", 0.4971, 0.9965, 0.5691], ["Ga", 0.6642, 0.3299, 0.5694], ["Ga", 0.8332, 0.6643, 0.5693], ["Ga", 0.8306, 0.1633, 0.5703], ["N", 0.162, 0.6627, 0.5556], ["N", 0.3323, 0.9986, 0.5558], ["N", 0.164, 0.1653, 0.5565], ["N", 0.3301, 0.4948, 0.5554], ["N", 0.4973, 0.8306, 0.5558], ["N", 0.4982, 0.3312, 0.5563], ["N", 0.665, 0.664, 0.5564], ["N", 0.8312, 0.9992, 0.556], ["N", 0.6648, 0.1637, 0.5565], ["N", 0.8306, 0.4966, 0.5562], ["N", 0.9968, 0.832, 0.5559], ["N", 0.9983, 0.3294, 0.5569], ["Ga", 0.1656, 0.6661, 0.5161], ["Ga", 0.3336, 0.0001, 0.5162], ["Ga", 0.1661, 0.1669, 0.5167], ["Ga", 0.3326, 0.4987, 0.5161], ["Ga", 0.4999, 0.8335, 0.5161], ["Ga", 0.5, 0.3332, 0.5165], ["Ga", 0.6666, 0.6663, 0.5165], ["Ga", 0.8335, 0.0005, 0.5165], ["Ga", 0.6668, 0.1664, 0.5166], ["Ga", 0.8331, 0.4997, 0.5164], ["Ga", 0.9993, 0.8335, 0.5164], ["Ga", 0.0001, 0.3327, 0.5168], ["N", 0.0, 0.5, 0.5031], ["N", 0.1667, 0.8333, 0.5031], ["N", 0.0, 0.0, 0.5031], ["N", 0.1667, 0.3333, 0.5031], ["N", 0.3333, 0.6667, 0.5031], ["N", 0.3333, 0.1667, 0.5031], ["N", 0.5, 0.5, 0.5031], ["N", 0.6667, 0.8333, 0.5031], ["N", 0.5, 0.0, 0.5031], ["N", 0.6667, 0.3333, 0.5031], ["N", 0.8333, 0.6667, 0.5031], ["N", 0.8333, 0.1667, 0.5031], ["Ga", 0.0, 0.5, 0.4634], ["Ga", 0.1667, 0.8333, 0.4634], ["Ga", 0.0, 0.0, 0.4634], ["Ga", 0.1667, 0.3333, 0.4634], ["Ga", 0.3333, 0.6667, 0.4634], ["Ga", 0.3333, 0.1667, 0.4634], ["Ga", 0.5, 0.5, 0.4634], ["Ga", 0.6667, 0.8333, 0.4634], ["Ga", 0.5, 0.0, 0.4634], ["Ga", 0.6667, 0.3333, 0.4634], ["Ga", 0.8333, 0.6667, 0.4634], ["Ga", 0.8333, 0.1667, 0.4634], ["N", 0.1667, 0.6667, 0.4505], ["N", 0.3333, 1.0, 0.4505], ["N", 0.1667, 0.1667, 0.4505], ["N", 0.3333, 0.5, 0.4505], ["N", 0.5, 0.8333, 0.4505], ["N", 0.5, 0.3333, 0.4505], ["N", 0.6667, 0.6667, 0.4505], ["N", 0.8333, 1.0, 0.4505], ["N", 0.6667, 0.1667, 0.4505], ["N", 0.8333, 0.5, 0.4505], ["N", 0.0, 0.8333, 0.4505], ["N", 1.0, 0.3333, 0.4505], ["Ga", 0.1667, 0.6667, 0.4108], ["Ga", 0.3333, 1.0, 0.4108], ["Ga", 0.1667, 0.1667, 0.4108], ["Ga", 0.3333, 0.5, 0.4108], ["Ga", 0.5, 0.8333, 0.4108], ["Ga", 0.5, 0.3333, 0.4108], ["Ga", 0.6667, 0.6667, 0.4108], ["Ga", 0.8333, 1.0, 0.4108], ["Ga", 0.6667, 0.1667, 0.4108], ["Ga", 0.8333, 0.5, 0.4108], ["Ga", 0.0, 0.8333, 0.4108], ["Ga", 1.0, 0.3333, 0.4108], ["N", 0.0, 0.5, 0.3978], ["N", 0.1667, 0.8333, 0.3978], ["N", 0.0, 0.0, 0.3978], ["N", 0.1667, 0.3333, 0.3978], ["N", 0.3333, 0.6667, 0.3978], ["N", 0.3333, 0.1667, 0.3978], ["N", 0.5, 0.5, 0.3978], ["N", 0.6667, 0.8333, 0.3978], ["N", 0.5, 0.0, 0.3978], ["N", 0.6667, 0.3333, 0.3978], ["N", 0.8333, 0.6667, 0.3978], ["N", 0.8333, 0.1667, 0.3978], ["Ga", 0.0, 0.5, 0.3582], ["Ga", 0.1667, 0.8333, 0.3582], ["Ga", 0.0, 0.0, 0.3582], ["Ga", 0.1667, 0.3333, 0.3582], ["Ga", 0.3333, 0.6667, 0.3582], ["Ga", 0.3333, 0.1667, 0.3582], ["Ga", 0.5, 0.5, 0.3582], ["Ga", 0.6667, 0.8333, 0.3582], ["Ga", 0.5, 0.0, 0.3582], ["Ga", 0.6667, 0.3333, 0.3582], ["Ga", 0.8333, 0.6667, 0.3582], ["Ga", 0.8333, 0.1667, 0.3582], ["N", 0.1667, 0.6667, 0.3452], ["N", 0.3333, 1.0, 0.3452], ["N", 0.1667, 0.1667, 0.3452], ["N", 0.3333, 0.5, 0.3452], ["N", 0.5, 0.8333, 0.3452], ["N", 0.5, 0.3333, 0.3452], ["N", 0.6667, 0.6667, 0.3452], ["N", 0.8333, 1.0, 0.3452], ["N", 0.6667, 0.1667, 0.3452], ["N", 0.8333, 0.5, 0.3452], ["N", 0.0, 0.8333, 0.3452], ["N", 1.0, 0.3333, 0.3452], ["H", 0.3333, 1.0, 0.3245], ["H", 0.1667, 0.1667, 0.3245], ["H", 0.3333, 0.5, 0.3245], ["H", 0.5, 0.8333, 0.3245], ["H", 0.6667, 0.6667, 0.3245], ["H", 0.6667, 0.1667, 0.3245], ["H", 0.8333, 0.5, 0.3245], ["H", 0.0, 0.8333, 0.3245], ["H", 1.0, 0.3333, 0.3245], ["Ga", 0.0011, 0.5028, 0.9994], ["Ga", 0.1702, 0.8339, 0.002], ["Ga", 0.0032, 0.0039, 0.998], ["Ga", 0.1704, 0.3347, 0.0003], ["Ga", 0.3314, 0.6643, 0.0005], ["Ga", 0.3365, 0.1727, 0.9994], ["Ga", 0.5065, 0.502, 0.0006], ["Ga", 0.6668, 0.8326, 0.0003], ["Ga", 0.5013, 0.0018, 0.001], ["Ga", 0.6684, 0.3324, 0.997], ["Ga", 0.841, 0.6722, 0.9983], ["Ga", 0.8371, 0.1696, 0.0021], ["N", 0.1673, 0.6657, 0.0138], ["N", 0.3363, 0.0037, 0.0133], ["N", 0.1667, 0.1671, 0.0128], ["N", 0.3372, 0.5012, 0.0133], ["N", 0.5, 0.8329, 0.0127], ["N", 0.5057, 0.3351, 0.0127], ["N", 0.6741, 0.6709, 0.0128], ["N", 0.8352, 0.9995, 0.0125], ["N", 0.6684, 0.1678, 0.0131], ["N", 0.8337, 0.5018, 0.0116], ["N", 0.0039, 0.8386, 0.0125], ["N", 0.0041, 0.3377, 0.0132], ["Ga", 0.1664, 0.6659, 0.0529], ["Ga", 0.3339, 0.0011, 0.0527], ["Ga", 0.1664, 0.1663, 0.0523], ["Ga", 0.3338, 0.4999, 0.0526], ["Ga", 0.5, 0.8332, 0.0526], ["Ga", 0.5012, 0.3333, 0.0521], ["Ga", 0.6681, 0.6671, 0.0523], ["Ga", 0.8341, 0.9996, 0.0524], ["Ga", 0.6666, 0.1676, 0.0525], ["Ga", 0.8328, 0.5, 0.0516], ["Ga", 0.9997, 0.8341, 0.0522], ["Ga", 0.0012, 0.3347, 0.0526], ["N", 0.0, 0.5, 0.0656], ["N", 0.1667, 0.8333, 0.0656], ["N", 0.0, 0.0, 0.0656], ["N", 0.1667, 0.3333, 0.0656], ["N", 0.3333, 0.6667, 0.0656], ["N", 0.3333, 0.1667, 0.0656], ["N", 0.5, 0.5, 0.0656], ["N", 0.6667, 0.8333, 0.0656], ["N", 0.5, 0.0, 0.0656], ["N", 0.6667, 0.3333, 0.0656], ["N", 0.8333, 0.6667, 0.0656], ["N", 0.8333, 0.1667, 0.0656], ["Ga", 0.0, 0.5, 0.1053], ["Ga", 0.1667, 0.8333, 0.1053], ["Ga", 0.0, 0.0, 0.1053], ["Ga", 0.1667, 0.3333, 0.1053], ["Ga", 0.3333, 0.6667, 0.1053], ["Ga", 0.3333, 0.1667, 0.1053], ["Ga", 0.5, 0.5, 0.1053], ["Ga", 0.6667, 0.8333, 0.1053], ["Ga", 0.5, 0.0, 0.1053], ["Ga", 0.6667, 0.3333, 0.1053], ["Ga", 0.8333, 0.6667, 0.1053], ["Ga", 0.8333, 0.1667, 0.1053], ["N", 0.1667, 0.6667, 0.1183], ["N", 0.3333, 1.0, 0.1183], ["N", 0.1667, 0.1667, 0.1183], ["N", 0.3333, 0.5, 0.1183], ["N", 0.5, 0.8333, 0.1183], ["N", 0.5, 0.3333, 0.1183], ["N", 0.6667, 0.6667, 0.1183], ["N", 0.8333, 1.0, 0.1183], ["N", 0.6667, 0.1667, 0.1183], ["N", 0.8333, 0.5, 0.1183], ["N", 0.0, 0.8333, 0.1183], ["N", 1.0, 0.3333, 0.1183], ["Ga", 0.1667, 0.6667, 0.1579], ["Ga", 0.3333, 1.0, 0.1579], ["Ga", 0.1667, 0.1667, 0.1579], ["Ga", 0.3333, 0.5, 0.1579], ["Ga", 0.5, 0.8333, 0.1579], ["Ga", 0.5, 0.3333, 0.1579], ["Ga", 0.6667, 0.6667, 0.1579], ["Ga", 0.8333, 1.0, 0.1579], ["Ga", 0.6667, 0.1667, 0.1579], ["Ga", 0.8333, 0.5, 0.1579], ["Ga", 0.0, 0.8333, 0.1579], ["Ga", 1.0, 0.3333, 0.1579], ["N", 0.0, 0.5, 0.1709], ["N", 0.1667, 0.8333, 0.1709], ["N", 0.0, 0.0, 0.1709], ["N", 0.1667, 0.3333, 0.1709], ["N", 0.3333, 0.6667, 0.1709], ["N", 0.3333, 0.1667, 0.1709], ["N", 0.5, 0.5, 0.1709], ["N", 0.6667, 0.8333, 0.1709], ["N", 0.5, 0.0, 0.1709], ["N", 0.6667, 0.3333, 0.1709], ["N", 0.8333, 0.6667, 0.1709], ["N", 0.8333, 0.1667, 0.1709], ["Ga", 0.0, 0.5, 0.2106], ["Ga", 0.1667, 0.8333, 0.2106], ["Ga", 0.0, 0.0, 0.2106], ["Ga", 0.1667, 0.3333, 0.2106], ["Ga", 0.3333, 0.6667, 0.2106], ["Ga", 0.3333, 0.1667, 0.2106], ["Ga", 0.5, 0.5, 0.2106], ["Ga", 0.6667, 0.8333, 0.2106], ["Ga", 0.5, 0.0, 0.2106], ["Ga", 0.6667, 0.3333, 0.2106], ["Ga", 0.8333, 0.6667, 0.2106], ["Ga", 0.8333, 0.1667, 0.2106], ["N", 0.1667, 0.6667, 0.2236], ["N", 0.3333, 1.0, 0.2236], ["N", 0.1667, 0.1667, 0.2236], ["N", 0.3333, 0.5, 0.2236], ["N", 0.5, 0.8333, 0.2236], ["N", 0.5, 0.3333, 0.2236], ["N", 0.6667, 0.6667, 0.2236], ["N", 0.8333, 1.0, 0.2236], ["N", 0.6667, 0.1667, 0.2236], ["N", 0.8333, 0.5, 0.2236], ["N", 0.0, 0.8333, 0.2236], ["N", 1.0, 0.3333, 0.2236], ["H", 0.3333, 1.0, 0.2442], ["H", 0.1667, 0.1667, 0.2442], ["H", 0.3333, 0.5, 0.2442], ["H", 0.5, 0.8333, 0.2442], ["H", 0.6667, 0.6667, 0.2442], ["H", 0.6667, 0.1667, 0.2442], ["H", 0.8333, 0.5, 0.2442], ["H", 0.0, 0.8333, 0.2442], ["H", 1.0, 0.3333, 0.2442], ["O", 0.9113, 0.8231, 0.8765], ["O", 0.4913, 0.4952, 0.607], ["O", 0.9944, 0.0034, 0.9591], ["O", 0.4042, 0.8046, 0.9118], ["O", 0.5811, 0.7592, 0.8728], ["O", 0.4592, 0.636, 0.7205], ["O", 0.1684, 0.3339, 0.6091], ["O", 0.0084, 0.507, 0.9617], ["Zn", 0.1652, 0.6727, 0.9435], ["O", 0.4936, 0.9906, 0.6074], ["Zn", 0.5954, 0.5697, 0.8039], ["Zn", 0.4695, 0.1567, 0.6788], ["O", 0.6441, 0.5439, 0.8442], ["Zn", 0.8684, 0.1807, 0.8934], ["Zn", 0.6222, 0.2661, 0.7995], ["Zn", 0.8262, 0.0018, 0.9469], ["O", 0.1101, 0.4295, 0.8268], ["O", 0.9911, 0.4877, 0.6072], ["Zn", 0.9698, 0.1464, 0.6854], ["Zn", 0.1496, 0.466, 0.6799], ["Sr", 0.9037, 0.2054, 0.7541], ["O", 0.6813, 0.3175, 0.9601], ["Zn", 0.6491, 0.0024, 0.688], ["O", 0.2411, 0.2729, 0.7883], ["Zn", 0.6748, 0.1526, 0.9469], ["O", 0.1241, 0.7012, 0.655], ["Zn", 0.1562, 0.1568, 0.6247], ["O", 0.2539, 0.5797, 0.8676], ["Zn", 0.0507, 0.1193, 0.7966], ["O", 0.75, 0.3206, 0.8318], ["O", 0.9864, 0.3185, 0.6639], ["Zn", 0.3245, 0.9942, 0.6232], ["Zn", 0.3428, 0.5109, 0.6314], ["Zn", 0.1347, 0.9774, 0.6786], ["Zn", 0.8022, 0.5211, 0.8312], ["Sr", 0.9768, 0.6687, 0.6958], ["O", 0.8966, 0.4865, 0.7373], ["O", 0.517, 0.5204, 0.964], ["Zn", 0.6451, 0.2086, 0.8634], ["Zn", 0.7134, 0.6847, 0.8753], ["O", 0.7632, 0.841, 0.8191], ["O", 0.4816, 0.3284, 0.6611], ["O", 0.1767, 0.8285, 0.9648], ["Zn", 0.4716, 0.6442, 0.6814], ["O", 0.1223, 0.2136, 0.7147], ["O", 0.7935, 0.9768, 0.6649], ["Zn", 0.2399, 0.0926, 0.8504], ["Zn", 0.0096, 0.3414, 0.9497], ["O", 0.4246, 0.2358, 0.7114], ["O", 0.6589, 0.3229, 0.6074], ["Zn", 0.4995, 0.3461, 0.8508], ["O", 0.8581, 0.6947, 0.9604], ["O", 0.4566, 0.9006, 0.7006], ["Zn", 0.4922, 0.8187, 0.6219], ["Zn", 0.4927, 0.3293, 0.623], ["Zn", 0.0478, 0.7614, 0.8762], ["O", 0.1759, 0.3417, 0.9627], ["O", 0.5787, 0.1525, 0.7678], ["Zn", 0.832, 0.9904, 0.627], ["O", 0.7017, 0.4718, 0.7936], ["Zn", 0.9964, 0.3236, 0.6256], ["Sr", 0.3083, 0.3886, 0.7394], ["O", 0.8023, 0.4917, 0.663], ["O", 0.1372, 0.4262, 0.7618], ["O", 0.0631, 0.645, 0.9075], ["Zn", 0.9192, 0.8892, 0.8415], ["O", 0.5901, 0.3268, 0.8856], ["O", 0.6273, 0.144, 0.6644], ["Zn", 0.8409, 0.8348, 0.7805], ["O", 0.3012, 0.2824, 0.8609], ["O", 0.3268, 0.1613, 0.6067], ["O", 0.3236, 0.649, 0.6044], ["O", 0.2435, 0.7486, 0.7522], ["O", 0.3675, 0.4643, 0.9113], ["Zn", 0.6681, 0.6638, 0.6207], ["O", 0.5459, 0.9149, 0.8228], ["Zn", 0.7456, 0.0141, 0.8241], ["Zn", 0.4496, 0.1557, 0.7428], ["Sr", 0.2015, 0.196, 0.9267], ["O", 0.8326, 0.6563, 0.6073], ["Zn", 0.2291, 0.4434, 0.7953], ["Sr", 0.8068, 0.3245, 0.6938], ["O", 0.3314, 0.1719, 0.9629], ["O", 0.684, 0.6042, 0.9116], ["O", 0.9598, 0.8327, 0.6624], ["Zn", 0.8281, 0.4862, 0.626], ["Zn", 0.1082, 0.5109, 0.8931], ["O", 0.0984, 0.9029, 0.7159], ["Zn", 0.095, 0.5537, 0.7446], ["O", 0.4394, 0.1754, 0.825], ["Zn", 0.2706, 0.4283, 0.8478], ["O", 0.6558, 0.6855, 0.7708], ["O", 0.3247, 0.6604, 0.9623], ["O", 0.9765, 0.7536, 0.7775], ["O", 0.2041, 0.9711, 0.9195], ["Zn", 0.3495, 0.5032, 0.9491], ["O", 0.8016, 0.1401, 0.8588], ["O", 0.6182, 0.6516, 0.6573], ["O", 0.7256, 0.0469, 0.9183], ["O", 0.7373, 0.6531, 0.7044], ["O", 0.1668, 0.8295, 0.6052], ["Zn", 0.0124, 0.7845, 0.6306], ["Zn", 0.4079, 0.6415, 0.8934], ["Zn", 0.3127, 0.8203, 0.6718], ["O", 0.4982, 0.9989, 0.9625], ["O", 0.9913, 0.0018, 0.6071], ["Zn", 0.6775, 0.6731, 0.9466], ["Sr", 0.4403, 0.9, 0.7792], ["Zn", 0.3955, 0.9418, 0.8407], ["Zn", 0.0872, 0.8079, 0.8112], ["O", 0.3087, 0.9967, 0.6615], ["Zn", 0.334, 0.0119, 0.9502], ["O", 0.6597, 0.8334, 0.9615], ["Zn", 0.3273, 0.9301, 0.897], ["Zn", 0.5171, 0.4301, 0.9028], ["Zn", 0.7856, 0.8039, 0.6764], ["O", 0.0944, 0.9972, 0.8213], ["Zn", 0.1645, 0.6244, 0.8345], ["O", 0.0166, 0.3322, 0.9103], ["O", 0.8248, 0.1595, 0.6087], ["O", 0.9946, 0.6497, 0.8404], ["Zn", 0.5939, 0.9272, 0.8886], ["Zn", 0.6393, 0.6692, 0.7336], ["Zn", 0.3485, 0.733, 0.7217], ["O", 0.2591, 0.8015, 0.8149], ["O", 0.4045, 0.7237, 0.6539], ["O", 0.6638, 0.8323, 0.6062], ["O", 0.5042, 0.0258, 0.8749], ["Zn", 0.8407, 0.5585, 0.7661], ["O", 0.1624, 0.593, 0.7056], ["O", 0.9559, 0.0128, 0.7636], ["O", 0.848, 0.1726, 0.9646], ["Zn", 0.313, 0.1511, 0.7957], ["O", 0.2709, 0.0476, 0.7626], ["Zn", 0.5399, 0.7415, 0.8332], ["Zn", 0.0918, 0.0505, 0.7353], ["Zn", 0.9146, 0.2954, 0.8298], ["Zn", 0.3025, 0.2768, 0.6819], ["Zn", 0.1714, 0.6537, 0.6223], ["Zn", 0.1432, 0.8506, 0.7516], ["Zn", 0.4892, 0.8292, 0.9468], ["Sr", 0.8198, 0.4989, 0.9283], ["O", 0.1355, 0.1404, 0.6626], ["Zn", 0.6587, 0.1577, 0.6267], ["O", 0.4135, 0.556, 0.8172], ["O", 0.2277, 0.9222, 0.8635], ["O", 0.3128, 0.4537, 0.6716], ["O", 0.8092, 0.1239, 0.7103], ["Zn", 0.6411, 0.5035, 0.6748], ["O", 0.8967, 0.1563, 0.8037], ["Zn", 0.0368, 0.8588, 0.945]]}, "definitions": "The barrier for holes is the channel's valence edge less the insulator's, and that for electrons is the insulator's conduction edge less the channel's. By our own rule, the glass's valence edge passes over one filled level for every 20 anions, which in oxides usually puts it 0.2 to 0.7 eV under the highest, and with nitrogen can put it further. Its conduction edge passes over up to as many empty levels that are spread over fewer than ten atoms.", "run_times": ["r²SCAN and HSE06 on the channel's crystal (4 atoms): 11 s on 16 vCPUs (Intel Xeon).", "melt, quench and vibrations of the glass with PET-MAD, 6 runs (136 atoms): 1,407 to 2,092 s each on 4 vCPUs (AMD EPYC, Intel Xeon).", "r²SCAN relaxation of the glass in the DFT code, 6 runs (136 atoms): 354 to 804 s each on 16 vCPUs (Intel Xeon).", "levels of the glass in the DFT code, once with HSE06 and twice with dielectric-dependent PBE0, 6 runs (136 atoms): 603 to 1,411 s each on 16 vCPUs (Intel Xeon).", "melt and quench of the insulator on the channel with PET-MAD, 10 runs (319 atoms): 986 to 1,556 s each on 16 vCPUs (AMD EPYC, Intel Xeon).", "r²SCAN relaxation of the stack in the DFT code, 10 runs (409 atoms): 447 to 1,388 s each on 16 vCPUs (Intel Xeon)."]}